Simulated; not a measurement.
{"formula": "CdInSbTe", "space_group": "R3m", "property": "point defect", "of": {"defect": "Mn on In's site"}, "method": {"name": "HSE06 supercell at one k-point, with the atoms held where r²SCAN+rVV10 left them after a search in PBEsol, and corrected for its size", "program": "VASP 6.6.1, with our DFT code for the band gap and the permittivities, and pydefect 0.10.1 for the correction", "known_error": "Twelve levels of V to Ni in five semiconductors, none an oxide or halide, lay 0.2 eV too near the valence band on average and up to 0.75."}, "notes": ["Where Mn has a partly filled d or f shell, its levels are less sure, since its structures and spins come from semilocal functionals, and a hybrid too can misplace such a shell.", "Only the nearest neighbours are listed, so longer bonds may be left out.", "The remaining notes are on the crystal's structure and ground state.", "The ground state's two gaps alone don't show whether spin–orbit coupling has inverted the bands.", "Without spin–orbit coupling, a narrow gap in r²SCAN+rVV10 of a compound of Sb, Te, Hg or Tl can be too wide as well as too narrow.", "With spin–orbit coupling a gap in r²SCAN+rVV10 is usually too narrow, unless the bands are inverted, so it needn't be nearer the real one than the gap without."], "caution": "Some of these results are doubtful; see the notes after them.", "values": {"host_band_gap_eV": 0.81, "stable_charges": [0, -1], "transition_levels": [{"charges": "0/-1", "above_valence_band_eV": null, "below_conduction_band_eV": null}]}, "structure": {"cell": {"a": 4.605, "c": 22.666}, "sites": [["Cd", "3a", 0, 0, 0], ["In", "3a", 0, 0, 0.4961], ["Sb", "3a", 0, 0, 0.123], ["Te", "3a", 0, 0, 0.6217]], "relaxed_in": "r²SCAN+rVV10", "starting_structure": "a calculated one, made by putting other elements into a structure from the Materials Project or the Crystallography Open Database and relaxing it with the learned potential PET-OMat"}, "ground_state": {"method": "r²SCAN+rVV10", "program": "our DFT code", "energy_above_hull_meV_per_atom": 17, "magnetic_order": "none"}, "notes_on_the_results": {"notes": ["Charges from +4 to −2 were calculated, in a supercell of 48 atoms whose images lie 12.2 Å apart. There, at one mean-value k-point, away from Γ, VASP relaxed 38 defect structures with PBEsol, and then, with r²SCAN+rVV10, the best at each charge that the defect held. A relaxation stops, often at its first step in the second functional, once it is predicted to gain under 4 meV more in the first or 8 meV in the second, and that gain is counted. One that runs out of steps may have up to 50 meV left. The size correction (after Kumagai and Oba) uses a static permittivity of 13.3 to 13.8 by axis. Across a direct gap of only 0.54 eV that permittivity may be too large, and so the correction too small.", "VASP then ran HSE06 on four of the defect's structures and on the perfect cell, with the atoms held. Those are the states that were stable in r²SCAN or might become so, with any other spin that lay lowest in PBEsol but that neither of the two could hold, and the hybrid hasn't tested any other charge. The valence-band top is the perfect cell's highest level, moved by r²SCAN's step from its k-point to the true top, and the gap of 0.8 eV is HSE06's by our DFT code. These values leave out spin–orbit coupling, which narrows the ground state's gap by 0.23 eV.", "A carrier is widely spread in the hybrid. In so small a cell its exchange with itself and the size correction then make its level too deep, so that isn't settled. In our tests such acceptors came out 0.15 to 0.35 eV deeper than measured.", "As the Fermi level rises through the gap, the defect's charge goes from 0 to −1. (0/−1) isn't settled, and came out 0.17 eV above the valence-band top and 0.65 eV below the conduction-band bottom. No positive state was found to be stable in the gap (though the crossing (+1/0) lies only 0.21 eV inside the valence band).", "Counting from the valence-band top, the study from r²SCAN+rVV10's energies, in the same gap, has (0/−1) at 0.15 eV.", "At a charge of 0, with four unpaired electrons and 88% of the atoms' spin on one Mn, it has 1 Te at 2.66 Å and 3 Sb at 2.69 Å, where In had 3 Sb at 2.81 Å and 1 Te at 2.85 Å. At a charge of −1, with five unpaired electrons and 95% of the atoms' spin on one Mn, it has 1 Te at 2.68 Å and 3 Sb at 2.71 Å, where In had 3 Sb at 2.81 Å and 1 Te at 2.85 Å.", "In HSE06 some of the charge is in a band at a charge of +4, so that state is left out.", "At a charge of 0 a carrier has a wide orbital, which in so small a cell gains up to 0.08 eV too much by exchange with itself, so it may be bound that much less."]}, "run_times": {"this_property": ["Our DFT code, r²SCAN single point, 2 runs (4 atoms): 4 s (64 k-points) and 8 s (256 k-points) on 4 vCPUs (Intel Xeon 6975P-C).", "Our DFT code, r²SCAN single point with band energies, 3 runs (4 atoms, 196 k-points): from 5 s (bands at 3 k-points) to 24 s (bands at 98 k-points) on 4 vCPUs, summing to 34 s.", "Our DFT code, HSE06 single point (4 atoms, 108 k-points): 27 s on 16 vCPUs (AMD EPYC).", "Our DFT code, r²SCAN DFPT Γ-point phonons, permittivity and Born charges with their ground state (4 atoms, 256 k-points, further k-points of its own for the field's response): 2.1 min on 4 vCPUs (Intel Xeon 6975P-C).", "pydefect, finite-size charge corrections, 41 runs: 2 to 3 s each on 4 vCPUs (AMD EPYC), summing to 88 s.", "Its runs, timed or not, include those on the perfect crystal, and the semilocal search for the defect's structures."]}}